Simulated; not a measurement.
{"property": "charge levels of a point defect", "host": "monoclinic ZrO₂", "formula": "ZrO2", "space_group": "P2_1/c", "defect": "Ta on a site of Zr", "symbol": "Ta_Zr", "method": "The defects' values and the gaps are calculated by DFT, and not measured. The main ones are the hybrid HSE06's, with PBE0's and r²SCAN's beside them where those were obtained. The program is the DFT code, a plane-wave PAW code, at 420 eV, with one mean-value k-point in each supercell. In every functional the cell is held at r²SCAN's lattice, and the host's sites and the distances between them are r²SCAN's. At each charge r²SCAN relaxed many starts in the small cell (sites, bonds made or broken, spins and random moves), and the best of those in the main cell. HSE06 then relaxed the best few at the charges that might be stable, with further starts where a carrier might settle on one atom. PBE0, whose gap is wider, relaxed HSE06's lowest states again. Charged cells have Kumagai and Oba's correction (Phys. Rev. B 89, 195205), by our own code, with the static permittivity. Band edges are the perfect crystal's in the same functional, a hybrid's from a coarse mesh plus r²SCAN's change to a fine one, and they aren't shifted to the measured gap. As a check of the size, r²SCAN's lowest structures were relaxed again in the large cell. There is no spin–orbit coupling, dispersion term or vibrational energy. Each run's spin is collinear and fixed. Open shells with no net spin were tried only on dangling bonds in a covalent crystal, or where some moments had turned over by themselves. Holes on separate anions were mostly tried only with parallel spins, so their net spin is undecided.", "known_error": "Against 60 measured levels of pairs, most of them in Si and none a deep one in an oxide, this method's HSE06 missed by 0.09 eV on average and by at most 0.42, so close levels or spins may be in the wrong order, and 14 of the 60 came out metastable or at or beyond a band's edge. Against 18 measured binding energies HSE06 missed by 0.21 eV on average and by at most 0.74, nearly always binding too strongly. Other functionals' values weren't checked against measurements. Levels in wide-gap oxides and nitrides are probably less sure, since they move with the share of exact exchange. The large cell moved about 95% of r²SCAN's levels and bindings by 0.09 eV or less, though it tends to move a layered host's further. Searching 61 defects again, with three times the random moves, found a lower state in HSE06 for 5 of them, by 0.2 to 0.5 eV, and at 7 of 183 stable charges.", "definitions": "Each charge has the lowest sites, shape and spin that were found for it, so a level may join states on unlike sites. Levels are thermodynamic. Stable charges, structures and unlabelled values are HSE06's. A level at or just beyond an edge is of a localised state, and may lie inside the real gap, above all where HSE06's is too narrow. Another functional's values are for the same charges, from its own valence band, and may lie outside its own gap. They're left out where no such state was obtained in it, or its lowest isn't counted. A state isn't counted if a carrier has over 30% of its weight spread on the far half of the atoms, so shallow, hydrogen-like levels are missing, and such a donor or acceptor shows as charged across the gap. Nor is one in which the host breaks down at an extreme charge, by joining its anions with more holes than the parts bring or by further atoms leaving their sites, though most that have a milder charge's shape do count, as do most pairs with v_O at +2. Such states weren't searched in full. A state's energy is its cell's less the perfect cell's, with its electrons exchanged at the valence band's top and no reservoir for its atoms. Its nearest atoms are in Å from its middle. An atom's moment is the spin in its share of the cell, which can be a neighbour's dangling bond's. A small v is a vacancy.", "notes_with_values_in_HSE06_unless_they_name_another_method": ["Some of these results are doubtful; see the notes after them."], "band_gap_eV": {"HSE06": 5.21, "PBE0": 5.97, "r2SCAN": 4.16}, "stable_charges_in_HSE06": [1, 0], "charge_transition_levels": [{"transition": "(+1/0)", "above_valence_band_eV": {"HSE06": 4.57, "PBE0": 4.96, "r2SCAN": 3.87, "r2SCAN_in_the_large_cell": 3.87}, "below_conduction_band_in_HSE06_eV": 0.64}], "states": [{"method": "HSE06", "charge": 1, "stable_for_fermi_levels_eV": [0.0, 4.57], "net_spin_μB": 0, "structure": "One Ta lies on a 7-fold site of Zr, with 7 O at 1.94 to 2.24 Å.", "energy_eV": {"HSE06": -5747.995}, "of_which_Kumagai_Oba_correction_eV": 0.083, "nearest_atoms": ["Ta 0.00 0.00 0.00", "O -1.16 -1.39 0.69", "O -1.61 1.11 -0.27", "O 0.64 1.43 1.32", "O 1.51 -1.06 -0.92", "O -0.72 -0.62 -1.83", "O 1.10 -1.00 1.61", "O 1.07 1.54 -1.22"]}, {"method": "HSE06", "charge": 0, "stable_for_fermi_levels_eV": [4.57, 5.21], "net_spin_μB": 1, "structure": "One Ta lies on a 7-fold site of Zr, with 7 O at 2.01 to 2.23 Å. Its largest moments, in μB, are 0.65 on Ta.", "energy_eV": {"HSE06": -5743.428}, "of_which_Kumagai_Oba_correction_eV": 0, "nearest_atoms": ["Ta 0.00 0.00 0.00", "O -1.18 -1.45 0.75", "O -1.67 1.16 -0.28", "O -0.74 -0.63 -1.83", "O 1.54 -1.10 -0.96", "O 0.59 1.50 1.42", "O 1.10 -1.02 1.64", "O 1.06 1.55 -1.21"]}, {"method": "HSE06", "charge": -1, "stable_for_fermi_levels_eV": null, "net_spin_μB": 0, "structure": "One Ta lies on a 7-fold site of Zr, with 7 O at 2.07 to 2.24 Å.", "energy_eV": {"HSE06": -5738.121}, "of_which_Kumagai_Oba_correction_eV": 0.066}, {"method": "HSE06", "charge": -2, "stable_for_fermi_levels_eV": null, "net_spin_μB": 1, "structure": "One Ta lies 0.40 Å from a 7-fold site of Zr, with 6 O at 2.02 to 2.40 Å and 1 Zr at 2.66 Å. Its largest moments, in μB, are 0.48 on Ta and 0.10 on Zr.", "energy_eV": {"HSE06": -5732.289}, "of_which_Kumagai_Oba_correction_eV": 0.29}, {"method": "HSE06", "charge": -3, "stable_for_fermi_levels_eV": null, "net_spin_μB": 0, "structure": "One Ta lies 0.49 Å from a 7-fold site of Zr, with 7 O at 2.00 to 2.71 Å and 1 Zr at 2.74 Å.", "energy_eV": {"HSE06": -5727.315}, "of_which_Kumagai_Oba_correction_eV": 0.644}], "search": {"charges_tried": [-5, -4, -3, -2, -1, 0, 1, 2, 3], "r2SCAN_relaxations_in_the_small_cell": 584, "r2SCAN_relaxations_in_the_main_cell": 44, "HSE06_relaxations": 13}, "host_crystal": {"lattice": "relaxed in r²SCAN", "primitive_cell_Å": ["5.1540 0.0000 -0.0098", "0.0000 5.2256 0.0000", "-0.8618 0.0000 5.2606"], "atoms_Å": ["Zr 0.9036 0.2201 1.5249", "Zr 3.3885 5.0055 3.7259", "Zr 3.8195 2.8328 1.0956", "Zr 0.4727 2.3927 4.1552", "O -0.1904 3.8812 2.7459", "O 4.4826 1.3444 2.5049", "O 4.0516 1.2684 5.1352", "O 0.2405 3.9572 0.1156", "O 1.6574 0.8734 3.4432", "O 2.6348 4.3522 1.8076", "O 2.2039 3.4861 4.4379", "O 2.0883 1.7394 0.8129"], "static_permittivity_in_r2SCAN_xx_yy_zz": [22.5, 21.0, 16.8], "supercells": {"small": {"atoms": 72, "nearest_image_Å": 9.6}, "main": {"atoms": 144, "nearest_image_Å": 12.5, "matrix": [[-1, -2, -1], [1, -2, 1], [-2, 1, 1]], "k_point": [0.23, -0.23, 0.208]}, "large": {"atoms": 288, "nearest_image_Å": 16}}}, "notes_on_the_results": {"notes_with_values_in_HSE06_unless_they_name_another_method": ["Ta_Zr(+3) has a state in which atoms of the host have joined or left their sites to take the further holes, which isn't counted. It would lie under the less positive charges for a Fermi level below 0.52 eV.", "In HSE06 the host traps a hole by itself, 0.17 eV from the band's edge, so a further one that a defect holds no more than 0.05 eV deeper isn't counted."]}, "run_times": ["search of many r²SCAN relaxations, four at a time, in the small cell, 9 runs (72 atoms): 340 to 1,656 s each on 16 vCPUs (AMD EPYC).", "r²SCAN relaxation, in the main cell, 45 runs: 39 to 323 s each on 8 vCPUs (AMD EPYC).", "HSE06 band edges, in the primitive cell (12 atoms): 15 s on 32 vCPUs (AMD EPYC).", "r²SCAN band edges, in the primitive cell, 2 runs (12 atoms): 4 to 33 s each on 32 vCPUs (AMD EPYC).", "HSE06 relaxation, in the main cell, 14 runs: 7 to 23 s each on one H100.", "r²SCAN relaxation, in the large cell, 6 runs: 4 to 27 s each on one H100.", "PBE0 relaxation, in the main cell, 7 runs: 5 to 14 s each on one H100.", "PBE0 band edges, in the primitive cell (12 atoms): 13 s on 32 vCPUs (AMD EPYC)."]}